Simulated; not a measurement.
{"formula": "Ti2W3As4", "space_group": "Cm", "property": "electric field gradients and quadrupole couplings", "method": {"name": "r²SCAN", "program": "dft", "known_error": "In our tests on 74 crystals, 83 quadrupole couplings of various elements lay typically 10% from the measured ones, and within 25% four times in five, though small ones can be far off."}, "notes": ["The gradients are for atoms at rest. Vzz is the tensor's principal value of largest size. A coupling is the size of eQVzz/h, for the isotope's tabulated quadrupole moment Q (Stone, IAEA, INDC(NDS)-0833, 2021). A site's number counts its element's sites in the structure's order.", "Spin–orbit coupling is left out, which can move the gradients at and beside W. In our tests it moved some heavy elements' by next to nothing, and Bi's in Bi₂Se₃ by over half.", "We haven't compared a gradient at W1, W2 and W3 with measurement, so the known error doesn't cover it."], "caution": "The crystal's structure or ground state is in some doubt; see the notes after the results.", "values": {"sites": {"Ti1": {"Vzz_1e21_V_per_m2": 2.69, "asymmetry": 0.63, "isotope": "49Ti", "quadrupole_coupling_size_MHz": 16.1, "highest_NQR_line_MHz": 3.3}, "Ti2": {"Vzz_1e21_V_per_m2": -4.0, "asymmetry": 0.26, "isotope": "49Ti", "quadrupole_coupling_size_MHz": 23.9, "highest_NQR_line_MHz": 5.09}, "W1": {"Vzz_1e21_V_per_m2": -15.9, "asymmetry": 0.39}, "W2": {"Vzz_1e21_V_per_m2": -15.9, "asymmetry": 0.49}, "W3": {"Vzz_1e21_V_per_m2": -13.8, "asymmetry": 0.61}, "As1": {"Vzz_1e21_V_per_m2": -8.19, "asymmetry": 0.16, "Vzz_axis": "towards a neighbouring Ti", "isotope": "75As", "quadrupole_coupling_size_MHz": 61.6, "highest_NQR_line_MHz": 30.9}, "As2": {"Vzz_1e21_V_per_m2": -7.91, "asymmetry": 0.34, "Vzz_axis": "towards a neighbouring W", "isotope": "75As", "quadrupole_coupling_size_MHz": 59.5, "highest_NQR_line_MHz": 30.3}, "As3": {"Vzz_1e21_V_per_m2": -8.43, "asymmetry": 0.62, "Vzz_axis": "towards a neighbouring W", "isotope": "75As", "quadrupole_coupling_size_MHz": 63.4, "highest_NQR_line_MHz": 33.6}, "As4": {"Vzz_1e21_V_per_m2": -4.72, "asymmetry": 0.72, "Vzz_axis": "towards a neighbouring W", "isotope": "75As", "quadrupole_coupling_size_MHz": 35.5, "highest_NQR_line_MHz": 19.2}}}, "structure": {"cell": {"a": 13.506, "b": 3.349, "c": 9.504, "beta": 134.31}, "sites": [["Ti", "2a", 0, 0, 0], ["Ti", "2a", 0.3658, 0, 0.6657], ["W", "2a", 0.0639, 0, 0.7351], ["W", "2a", 0.6725, 0, 0.607], ["W", "2a", 0.7413, 0, 0.349], ["As", "2a", 0.0842, 0, 0.3306], ["As", "2a", 0.3123, 0, 0.8956], ["As", "2a", 0.422, 0, 0.4364], ["As", "2a", 0.6451, 0, 0.0006]], "relaxed_in": "r²SCAN", "starting_structure": "a calculated one from the Alexandria database"}, "ground_state": {"method": "r²SCAN", "program": "dft", "energy_above_hull_meV_per_atom": 94, "magnetic_order": "none"}, "notes_on_the_results": {"notes": ["By Löwdin's projections, As1's p orbital along the axis of Vzz holds 1.27 electrons, and the two across it 1.17 each on average; As2's p orbital along the axis of Vzz holds 1.28 electrons, and the two across it 1.18 each on average; As3's p orbital along the axis of Vzz holds 1.25 electrons, and the two across it 1.15 each on average. These counts move charge from anions to cations, so they compare only between sites with like neighbours, and to about 0.03 electron. In our tests an imbalance of under 0.2 electron followed the gradient poorly.", "At Ti1, Ti2, W1, W2 and W3, a coarser mesh of k-points may change the gradient by up to a quarter, or by 0.04 × 10²¹ V/m² where it is small.", "The remaining notes are on the crystal's structure and ground state.", "Another structure of this formula, one from the Materials Project in space group P4_2/m, lies 59 meV per atom below the crystal."]}, "run_times": {"this_property": ["r²SCAN single point with electric field gradients, 2 runs (9 atoms): 40 s (2,592 k-points) and 72 s (1,344 k-points) on 16 vCPUs.", "r²SCAN single point (9 atoms, 648 k-points): 31 s on 16 vCPUs (Intel Xeon).", "Together these used 38 vCPU-minutes."]}}